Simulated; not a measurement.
{"series": "Ions by the loss of H from MH3Cl, in the gas", "what_changes": "the central atom, M", "about": "These values are gathered from the members' own records, and the series may have further members that aren't given here. A pair of members is compared in the methods that have both. The methods disagree on it if two put it in opposite orders, each by more than any stated margin, and it's otherwise too close to tell if one is within that margin. Signs are counted likewise. A percentage is null where the mean size is within the margin. Agreement between methods doesn't show that they're right.", "quantities": [{"quantity": "the threshold at 0 K of dissociative attachment, with the electron on what is lost, in eV", "methods_and_checks": ["A threshold is the least energy that an electron has to bring for the parts at rest, with no barrier or resonance calculated, and a negative one means that the step gives out energy. Single points in PySCF, in a triple-zeta basis with diffuse functions (quadruple zeta for CCSD(T)), on ωB97X-D3(BJ) structures, with a shared spin–orbit shift and, unless the value is vertical, zero-point energy. A member may never have been made. Each ion has the lowest form that any start reached. Other isomers weren't searched for, and may lie lower. Thresholds of attachment aren't checked against measurements."], "members": [{"member": "e⁻ + TiH3Cl → TiH2Cl + H⁻", "ωB97M-V": 1.44, "PBE0-D3(BJ)": 1.58, "r²SCAN-D4": 1.74, "B2GP-PLYP-D3(BJ)": 1.74, "CCSD(T)": 1.64}, {"member": "e⁻ + ZrH3Cl → ZrH2Cl + H⁻", "note": "ZrH2Cl keeps 1 imaginary mode, of up to 67i cm⁻¹, which pushing the atoms that way didn't remove.", "ωB97M-V": 2.28, "PBE0-D3(BJ)": 2.34, "r²SCAN-D4": 2.3, "B2GP-PLYP-D3(BJ)": 2.46, "CCSD(T)": 2.33}, {"member": "e⁻ + HfH3Cl → HfH2Cl + H⁻", "ωB97M-V": 2.6, "PBE0-D3(BJ)": 2.63, "r²SCAN-D4": 2.57, "B2GP-PLYP-D3(BJ)": 2.77, "CCSD(T)": 2.62}, {"member": "e⁻ + CH3Cl → CH2Cl + H⁻", "ωB97M-V": 3.43, "PBE0-D3(BJ)": 3.46, "r²SCAN-D4": 3.29, "B2GP-PLYP-D3(BJ)": 3.61, "CCSD(T)": 3.49}, {"member": "e⁻ + SiH3Cl → SiH2Cl + H⁻", "ωB97M-V": 3.15, "PBE0-D3(BJ)": 3.1, "r²SCAN-D4": 3.01, "B2GP-PLYP-D3(BJ)": 3.3, "CCSD(T)": 3.18}, {"member": "e⁻ + GeH3Cl → GeH2Cl + H⁻", "ωB97M-V": 2.72, "PBE0-D3(BJ)": 2.79, "r²SCAN-D4": 2.7, "B2GP-PLYP-D3(BJ)": 2.94, "CCSD(T)": 2.84}, {"member": "e⁻ + SnH3Cl → SnH2Cl + H⁻", "ωB97M-V": 2.38, "PBE0-D3(BJ)": 2.44, "r²SCAN-D4": 2.34, "B2GP-PLYP-D3(BJ)": 2.56, "CCSD(T)": 2.45}], "agreement": {"margin": 0.05, "all methods": {"on_each_member's_sign": {"agree": 7, "disagree": 0}, "on_each_pair's_order": {"agree": 20, "disagree": 0, "too_close_to_tell": 1}}, "PBE0-D3(BJ) against ωB97M-V": {"on_each_member's_sign": {"agree": 7, "disagree": 0}, "on_each_pair's_order": {"agree": 21, "disagree": 0}, "mean_difference": 0.0486, "mean_absolute_difference_as_percent_of_the_mean_size": 2.4, "mean_absolute_difference_in_changes_between_members_as_percent_of_their_mean_size": 8.4}, "r²SCAN-D4 against ωB97M-V": {"on_each_member's_sign": {"agree": 7, "disagree": 0}, "on_each_pair's_order": {"agree": 20, "disagree": 0, "too_close_to_tell": 1}, "mean_difference": -0.00714, "mean_absolute_difference_as_percent_of_the_mean_size": 3.8, "mean_absolute_difference_in_changes_between_members_as_percent_of_their_mean_size": 20.6}, "B2GP-PLYP-D3(BJ) against ωB97M-V": {"on_each_member's_sign": {"agree": 7, "disagree": 0}, "on_each_pair's_order": {"agree": 21, "disagree": 0}, "mean_difference": 0.197, "mean_absolute_difference_as_percent_of_the_mean_size": 7.7, "mean_absolute_difference_in_changes_between_members_as_percent_of_their_mean_size": 6.8}, "CCSD(T) against ωB97M-V": {"on_each_member's_sign": {"agree": 7, "disagree": 0}, "on_each_pair's_order": {"agree": 21, "disagree": 0}, "mean_difference": 0.0786, "mean_absolute_difference_as_percent_of_the_mean_size": 3.1, "mean_absolute_difference_in_changes_between_members_as_percent_of_their_mean_size": 9.2}}}, {"quantity": "the threshold at 0 K of dissociative ionisation, in eV", "methods_and_checks": ["A threshold is the least energy that an electron has to bring for the parts at rest, with no barrier or resonance calculated, and a negative one means that the step gives out energy. Single points in PySCF, in a triple-zeta basis with diffuse functions (quadruple zeta for CCSD(T)), on ωB97X-D3(BJ) structures, with a shared spin–orbit shift and, unless the value is vertical, zero-point energy. A member may never have been made. Each ion has the lowest form that any start reached. Other isomers weren't searched for, and may lie lower. The check that follows covers only the members that are marked as within it. On 16 measured thresholds of dissociative ionisation (of halomethanes, three hydrides and three carbonyls), ωB97M-V is off by a mean of 0.25 eV (2.1%), which passes the limit of 3% that was set beforehand, as do its trends."], "members": [{"member": "e⁻ + TiH3Cl → TiH2Cl⁺ (rearranged) + H + 2 e⁻", "note": "TiH2Cl⁺ has 1 new H–H contact at a bonding distance (0.77 Å). So this value isn't comparable with an intact ion's.", "ωB97M-V": 9.61, "PBE0-D3(BJ)": 9.54, "r²SCAN-D4": 9.93, "B2GP-PLYP-D3(BJ)": 9.62, "CCSD(T)": 9.96}, {"member": "e⁻ + ZrH3Cl → ZrH2Cl⁺ + H + 2 e⁻", "ωB97M-V": 10.53, "PBE0-D3(BJ)": 10.4, "r²SCAN-D4": 10.46, "B2GP-PLYP-D3(BJ)": 10.46, "CCSD(T)": 10.54}, {"member": "e⁻ + HfH3Cl → HfH2Cl⁺ + H + 2 e⁻", "ωB97M-V": 10.77, "PBE0-D3(BJ)": 10.61, "r²SCAN-D4": 10.71, "B2GP-PLYP-D3(BJ)": 10.68, "CCSD(T)": 10.76}, {"member": "e⁻ + CH3Cl → CH2Cl⁺ + H + 2 e⁻", "note": "It's within the check.", "ωB97M-V": 12.86, "PBE0-D3(BJ)": 12.9, "r²SCAN-D4": 12.91, "B2GP-PLYP-D3(BJ)": 12.83, "CCSD(T)": 12.91}, {"member": "e⁻ + SiH3Cl → SiH2Cl⁺ + H + 2 e⁻", "ωB97M-V": 11.66, "PBE0-D3(BJ)": 11.66, "r²SCAN-D4": 11.73, "B2GP-PLYP-D3(BJ)": 11.63, "CCSD(T)": 11.76}, {"member": "e⁻ + GeH3Cl → GeH2Cl⁺ + H + 2 e⁻", "ωB97M-V": 11.42, "PBE0-D3(BJ)": 11.39, "r²SCAN-D4": 11.49, "B2GP-PLYP-D3(BJ)": 11.39, "CCSD(T)": 11.53}, {"member": "e⁻ + SnH3Cl → SnH2Cl⁺ + H + 2 e⁻", "ωB97M-V": 10.96, "PBE0-D3(BJ)": 10.88, "r²SCAN-D4": 10.96, "B2GP-PLYP-D3(BJ)": 10.88, "CCSD(T)": 11.01}], "agreement": {"margin": 0.05, "all methods": {"on_each_member's_sign": {"agree": 7, "disagree": 0}, "on_each_pair's_order": {"agree": 21, "disagree": 0}}, "PBE0-D3(BJ) against ωB97M-V": {"on_each_member's_sign": {"agree": 7, "disagree": 0}, "on_each_pair's_order": {"agree": 21, "disagree": 0}, "mean_difference": -0.0614, "mean_absolute_difference_as_percent_of_the_mean_size": 0.7, "mean_absolute_difference_in_changes_between_members_as_percent_of_their_mean_size": 7.2}, "r²SCAN-D4 against ωB97M-V": {"on_each_member's_sign": {"agree": 7, "disagree": 0}, "on_each_pair's_order": {"agree": 21, "disagree": 0}, "mean_difference": 0.0543, "mean_absolute_difference_as_percent_of_the_mean_size": 0.8, "mean_absolute_difference_in_changes_between_members_as_percent_of_their_mean_size": 11.8}, "B2GP-PLYP-D3(BJ) against ωB97M-V": {"on_each_member's_sign": {"agree": 7, "disagree": 0}, "on_each_pair's_order": {"agree": 21, "disagree": 0}, "mean_difference": -0.0457, "mean_absolute_difference_as_percent_of_the_mean_size": 0.4, "mean_absolute_difference_in_changes_between_members_as_percent_of_their_mean_size": 3.5}, "CCSD(T) against ωB97M-V": {"on_each_member's_sign": {"agree": 7, "disagree": 0}, "on_each_pair's_order": {"agree": 21, "disagree": 0}, "mean_difference": 0.0943, "mean_absolute_difference_as_percent_of_the_mean_size": 0.9, "mean_absolute_difference_in_changes_between_members_as_percent_of_their_mean_size": 10.5}}}, {"quantity": "the threshold at 0 K of dissociative attachment, with the electron on what remains, in eV", "methods_and_checks": ["A threshold is the least energy that an electron has to bring for the parts at rest, with no barrier or resonance calculated, and a negative one means that the step gives out energy. Single points in PySCF, in a triple-zeta basis with diffuse functions (quadruple zeta for CCSD(T)), on ωB97X-D3(BJ) structures, with a shared spin–orbit shift and, unless the value is vertical, zero-point energy. A member may never have been made. Each ion has the lowest form that any start reached. Other isomers weren't searched for, and may lie lower. Thresholds of attachment aren't checked against measurements."], "members": [{"member": "e⁻ + TiH3Cl → TiH2Cl⁻ + H", "ωB97M-V": 0.6, "PBE0-D3(BJ)": 0.6, "r²SCAN-D4": 0.92, "B2GP-PLYP-D3(BJ)": 0.78, "CCSD(T)": 0.9}, {"member": "e⁻ + ZrH3Cl → ZrH2Cl⁻ + H", "note": "The singlet of ZrH2Cl⁻ lies too close to its triplet to be sure of its spin.", "ωB97M-V": 1.98, "PBE0-D3(BJ)": 1.81, "r²SCAN-D4": 1.83, "B2GP-PLYP-D3(BJ)": 1.99, "CCSD(T)": 2.02}, {"member": "e⁻ + HfH3Cl → HfH2Cl⁻ + H", "note": "In ωB97M-V, HfH2Cl⁻ is a mixture of spins (⟨S²⟩ is 0.19, against 0.00 for a pure singlet), and no energy is corrected for that.", "ωB97M-V": 2.58, "PBE0-D3(BJ)": 2.46, "r²SCAN-D4": 2.46, "B2GP-PLYP-D3(BJ)": 2.57, "CCSD(T)": 2.45}, {"member": "e⁻ + CH3Cl → CH2Cl⁻ + H", "ωB97M-V": 3.53, "PBE0-D3(BJ)": 3.56, "r²SCAN-D4": 3.52, "B2GP-PLYP-D3(BJ)": 3.56, "CCSD(T)": 3.55}, {"member": "e⁻ + SiH3Cl → SiH2Cl⁻ + H", "ωB97M-V": 1.98, "PBE0-D3(BJ)": 1.94, "r²SCAN-D4": 2.01, "B2GP-PLYP-D3(BJ)": 2.07, "CCSD(T)": 2.06}, {"member": "e⁻ + GeH3Cl → GeH2Cl⁻ + H", "ωB97M-V": 1.14, "PBE0-D3(BJ)": 1.14, "r²SCAN-D4": 1.15, "B2GP-PLYP-D3(BJ)": 1.21, "CCSD(T)": 1.24}, {"member": "e⁻ + SnH3Cl → SnH2Cl⁻ + H", "ωB97M-V": 0.6, "PBE0-D3(BJ)": 0.54, "r²SCAN-D4": 0.54, "B2GP-PLYP-D3(BJ)": 0.54, "CCSD(T)": 0.59}], "agreement": {"margin": 0.05, "all methods": {"on_each_member's_sign": {"agree": 7, "disagree": 0}, "on_each_pair's_order": {"agree": 19, "disagree": 0, "too_close_to_tell": 2}}, "PBE0-D3(BJ) against ωB97M-V": {"on_each_member's_sign": {"agree": 7, "disagree": 0}, "on_each_pair's_order": {"agree": 19, "disagree": 0, "too_close_to_tell": 2}, "mean_difference": -0.0514, "mean_absolute_difference_as_percent_of_the_mean_size": 3.4, "mean_absolute_difference_in_changes_between_members_as_percent_of_their_mean_size": 6.6}, "r²SCAN-D4 against ωB97M-V": {"on_each_member's_sign": {"agree": 7, "disagree": 0}, "on_each_pair's_order": {"agree": 19, "disagree": 0, "too_close_to_tell": 2}, "mean_difference": 0.00286, "mean_absolute_difference_as_percent_of_the_mean_size": 5.6, "mean_absolute_difference_in_changes_between_members_as_percent_of_their_mean_size": 13.1}, "B2GP-PLYP-D3(BJ) against ωB97M-V": {"on_each_member's_sign": {"agree": 7, "disagree": 0}, "on_each_pair's_order": {"agree": 19, "disagree": 0, "too_close_to_tell": 2}, "mean_difference": 0.0443, "mean_absolute_difference_as_percent_of_the_mean_size": 3.6, "mean_absolute_difference_in_changes_between_members_as_percent_of_their_mean_size": 7.2}, "CCSD(T) against ωB97M-V": {"on_each_member's_sign": {"agree": 7, "disagree": 0}, "on_each_pair's_order": {"agree": 19, "disagree": 0, "too_close_to_tell": 2}, "mean_difference": 0.0571, "mean_absolute_difference_as_percent_of_the_mean_size": 5.5, "mean_absolute_difference_in_changes_between_members_as_percent_of_their_mean_size": 11.6}}}]}